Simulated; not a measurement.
{"formula": "CsV2Br6", "space_group": "C2/m", "property": "Bader charges", "method": {"name": "r²SCAN+U+rVV10 (U = 1 eV on V), with Bader's analysis of the density", "program": "our DFT code", "known_error": "In our tests on over 100 crystals, our DFT code's and VASP's mean charges of an element differed by 0.01 e in the median, and by about 0.3 e at most, in perchlorates, where our DFT code's match a calculation with all the electrons."}, "notes": ["A Bader charge is not an oxidation state: in a salt it's usually smaller, and in an alloy it also counts how the atoms share the space.", "Our own script averages the atoms' charges, and gives any maximum of the density on a bond between two like atoms of a non-metal or metalloid to those atoms.", "Electrons between the atoms, as in an electride, count as an atom's unless the density has a maximum there.", "The remaining notes are on the crystal's structure and ground state.", "r²SCAN+U+rVV10 can choose the wrong magnetic order, or give one to a crystal that really has none.", "With a U, an order of the d orbitals can distort a crystal far more than it really does."], "caution": "The crystal's structure or ground state is in some doubt; see the notes after the results.", "structure": {"cell": {"a": 6.662, "b": 11.561, "c": 8.143, "beta": 90.34}, "sites": [["Cs", "2a", 0, 0, 0], ["V", "4h", 0, 0.3329, 0.5], ["Br", "4i", 0.371, 0, 0.316], ["Br", "8j", 0.1815, 0.1815, 0.6807]], "relaxed_in": "r²SCAN+U+rVV10 (U = 1 eV on V)", "starting_structure": "a calculated one from the Alexandria database"}, "values": {"mean_charges_e": {"Cs": 0.88, "V": 1.51, "Br": -0.65}, "mean_basin_volumes_Å3": {"Cs": 39.3, "V": 11.1, "Br": 36.5}}, "ground_state": {"method": "r²SCAN+U+rVV10", "program": "our DFT code", "energy_above_hull_meV_per_atom": 59, "magnetic_order": "ferromagnetic", "kind_of_order_is_decided_in_this_method": false}, "notes_on_the_results": {"notes": ["The basins leave out 11% of the cell, where the density is under 0.001 electrons per bohr³.", "The remaining notes are on the crystal's structure and ground state.", "The crystal's structure is within 0.1 Å of space group P-31m.", "The crystal's relaxation began in space group P-31m with 9 atoms in the primitive cell, and didn't keep that symmetry.", "The magnetic order is undecided, since the lowest states are too close to rank with confidence.", "The crystal comes out as a metal with its U, which suits insulators: a U favours moments, and an order of charges or orbitals that would open a gap can be missed."]}, "run_times": {"this_property": ["Our DFT code, r²SCAN+U+rVV10 single point with Bader charges (9 atoms, 360 k-points, spin-polarised): 2.8 min on 16 vCPUs (Intel Xeon)."]}}